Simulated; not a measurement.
{"title": "The binding of Co–N pairs in Cu", "host": {"structure": "face-centred cubic", "space_group": "Fm-3m (225)", "sites_in_the_supercell": 108, "its_shortest_side_Å": 10.7}, "method": "Plane-wave PAW DFT in VASP 6.6.1, at 0 K and with no zero-point energy, in one periodic supercell of the ideal crystal. The learned potential PET-MAD proposed starts, and r²SCAN relaxed them. PBEsol and RPBE are single points on those structures, scaled to each one's own volume, and might themselves prefer others. All three share r²SCAN's corrections for a denser k-mesh and for elastic images. Relaxations were at a fixed lattice, at 420 eV on a 2×2×2 shifted mesh. The pairs' began shaken, and any symmetry that they nearly ended with was then made exact. The guests' values are from final single points at 500 eV, on a 4×4×4 shifted mesh, with Gaussian smearing of 0.2 eV extrapolated to none. The denser mesh is 6×6×6 shifted, with r²SCAN's density held, so VASP warns of its stress and forces, which aren't used. The potential relaxed 33 placings of the pair, and r²SCAN 3 of those: the nearest few, and the potential's lowest. So a lower form, or a bound one further apart, can have been missed. Sites are compared without the correction for images, with a replaced atom going to the bulk. Alone, Co was relaxed with spin. The pairs were relaxed with spin, from one set of starting moments. A run with spin began with a few cycles of PBEsol+U, which aren't meant to converge, so that its moments started full. No value has a U.", "definitions": "A binding energy is the total energy of the two lone guests' cells, less that of the pair's cell and the perfect one, so it's positive where they attract. It's corrected for each cell's elastic energy with its periodic images, by point dipoles in an anisotropic continuum, from r²SCAN's stresses and stiffness in all three methods. Each guest is on the site that r²SCAN found lowest for it alone, of those listed as tried, and may shift in a pair. Only the lowest place of each sort is given, and another, such as a second kind of void, can lie within 0.03 eV. The host lacks only the atoms that the guests replace. No further vacancy, antisite or third guest takes part, and nothing precipitates, though any of those may lie far lower. Spins are collinear, with no spin–orbit coupling. A relaxation volume is that by which the free crystal would swell, and a moment is that in the atom's own sphere. A guest's neighbours are the host's atoms up to 0.35 Å beyond its nearest. A lone guest's offset of under 0.1 Å from its site may only be left from a shaken start.", "lab_check": "Pairs of a substitutional and an interstitial guest missed our mark against measurements. For O with Ti, V and Ta in Nb, r²SCAN binds too weakly by 0.19, 0.14 and 0.24 eV (27, 25 and 80%), so its mean error is 37% of their mean binding, where the mark was 30%. The signs and the order are right. Those measurements (Lauf and Altstetter, Acta Metall. 27, 1979) rest on a model of trapping in alloys of a few per cent. No other host, and no interstitial but O, was checked.", "known_errors": "The cell's size is probably the largest error. Going from 108 to 256 atoms moved r²SCAN's binding energy of the closest pair by 0.004 eV (2%) for Al–Al in Cu and 0.005 (10%) for Cu–Cu in Al, but by 0.08 (48%) for Ti–O in Al, whose greatest fell by 0.06 (60%). So one of under about 0.1 eV may be the cell's, even where the methods agree. Relaxing at the coarser settings can leave 0.02 eV, which is 20% of a weak binding of 0.1 eV. In five cases, denser meshes moved r²SCAN's by up to 0.024 eV (at most 14% of a case's largest), and the other two methods', with the shared correction, by up to 0.04 (at most 42%). In two, a higher cutoff with harder datasets moved them by up to 0.008 eV (5%). Those tests moved a lone guest's relaxation volume by up to 1.3 Å³ (20%). A harder search with the same potential, from another seed, found no lower pair in 6 of 6 cases. All these tests were in Al or Cu, but for one of the self-consistent mesh in Mo. Halving the smearing moves a binding energy by 0.005 eV on average (5% of a weak one), and by up to 0.025. No second code has repeated these values.", "host's_volume_per_atom_Å³": {"r²SCAN": 11.39, "PBEsol": 11.31, "RPBE": 12.41}, "lone_guests_in_r²SCAN": {"Co": {"site": "in place of Cu", "neighbours_Å": "12 Cu at 2.53", "off_its_site_Å": 0.0, "Bader_charge": 0.2, "moment_μB": 1.87, "relaxation_volume_Å³": 0.6, "principal_elastic_dipoles_eV": [0.6, 0.6, 0.6]}, "N": {"site": "between the sites", "other_sites_tried_eV_above_it": {"off-centre in a vacancy of Cu": 0.79}, "neighbours_Å": "6 Cu at 1.92", "Bader_charge": -1.2, "relaxation_volume_Å³": 10.0, "principal_elastic_dipoles_eV": [10.2, 10.2, 10.2]}}, "pairs": [{"distance_Å": 1.79, "binding_energy_eV": {"r²SCAN": 0.399, "PBEsol": 0.773, "RPBE": 0.655}, "of_which_the_corrections_eV": {"for_images": -0.003, "to_the_densest_mesh": -0.008}, "r²SCAN": {"shared_neighbours": 4, "change_in_relaxation_volume_Å³": -1.2, "host's_largest_move_Å": 0.14, "Co": {"neighbours_Å": "4 Cu at 2.49, 4 Cu at 2.56, 4 Cu at 2.69", "off_its_site_Å": 0.09, "Bader_charge": 0.33, "moment_μB": 1.56}, "N": {"neighbours_Å": "4 Cu at 1.93, 1 Cu at 1.96", "Bader_charge": -1.18, "moment_μB": 0.06}}}, {"distance_Å": 3.12, "binding_energy_eV": {"r²SCAN": -0.057, "PBEsol": -0.071, "RPBE": -0.066}, "of_which_the_corrections_eV": {"for_images": 0.002, "to_the_densest_mesh": -0.003}, "r²SCAN": {"shared_neighbours": 3, "change_in_relaxation_volume_Å³": -0.2, "host's_largest_move_Å": 0.13, "Co": {"neighbours_Å": "3 Cu at 2.51, 6 Cu at 2.55, 3 Cu at 2.57", "off_its_site_Å": 0.03, "Bader_charge": 0.21, "moment_μB": 1.89}, "N": {"neighbours_Å": "6 Cu at 1.92", "Bader_charge": -1.2, "moment_μB": 0.01}}}, {"distance_Å": 4.03, "binding_energy_eV": {"r²SCAN": 0.009, "PBEsol": 0.015, "RPBE": 0.019}, "of_which_the_corrections_eV": {"for_images": 0.001, "to_the_densest_mesh": -0.007}, "r²SCAN": {"shared_neighbours": 1, "change_in_relaxation_volume_Å³": -0.2, "host's_largest_move_Å": 0.13, "Co": {"neighbours_Å": "1 Cu at 2.47, 1 Cu at 2.51, 2 Cu at 2.52, 4 Cu at 2.53, 2 Cu at 2.55, 2 Cu at 2.56", "off_its_site_Å": 0.03, "Bader_charge": 0.2, "moment_μB": 1.87}, "N": {"neighbours_Å": "3 Cu at 1.91, 3 Cu at 1.92", "Bader_charge": -1.2, "moment_μB": 0.0}}}], "greatest_binding_energy_of_these_eV": {"r²SCAN": 0.399, "PBEsol": 0.773, "RPBE": 0.655}, "the_methods'_agreement": {"the_closest_form": "attracts in r²SCAN, PBEsol and RPBE", "each_method's_lowest_form": "attracts in r²SCAN, PBEsol and RPBE", "methods_that_prefer_another_form_than_r²SCAN's_by_over_0.02_eV": "none"}, "pairing_constant": {"about": "The number of pairs over the product of the lone guests' numbers, all three counted per host atom, in a dilute solution at equilibrium. It's summed over the listed forms that bind, each by its number of orientations, and has no vibrational or magnetic entropy, so it's good only to an order of magnitude at best. It's less sure where a lone guest rattles on its site, as F does in Cu, whose 24 orientations could as well count as one. The guests may not move fast enough to reach it.", "log10_at_100_°C": {"r²SCAN": 6.2, "PBEsol": 11.2, "RPBE": 9.6}, "log10_at_400_°C": {"r²SCAN": 3.8, "PBEsol": 6.6, "RPBE": 5.7}}, "atoms_near_r²SCAN's_lowest_pair_Å": "Co 0.00 0.00 0.00; N 0.00 0.00 1.79; Cu 1.92 0.00 1.89; Cu -1.92 0.00 1.89; Cu 0.00 1.92 1.89; Cu 0.00 -1.92 1.89; Cu 0.00 0.00 3.75; Cu 1.80 0.00 -1.71; Cu -1.80 0.00 -1.71; Cu 0.00 1.80 -1.71; Cu 0.00 -1.80 -1.71; Cu 1.81 1.81 0.06; Cu -1.81 1.81 0.06; Cu 1.81 -1.81 0.06; Cu -1.81 -1.81 0.06; Cu 1.81 1.81 3.69; Cu -1.81 1.81 3.69; Cu 1.81 -1.81 3.69; Cu -1.81 -1.81 3.69", "doubts": ["Some of these results are doubtful; see the notes after them."], "notes_on_the_results": {"doubts": ["The methods' moments differ by over 1 μB in the pair at 1.79 Å. r²SCAN tends to overstate moments in metals, but any of them may also have missed its lowest state."]}, "run_times": ["a reference's energy against its size, by r²SCAN in VASP (1 atoms): 138 s on 32 vCPUs (AMD EPYC).", "a reference's energy against its size, by PBEsol in VASP (1 atoms): 50 s on 32 vCPUs (AMD EPYC).", "a reference's energy against its size, by RPBE in VASP (1 atoms): 55 s on 32 vCPUs (AMD EPYC).", "a relaxation by r²SCAN at the quick settings, in VASP, 9 runs (108 to 109 atoms): 539 to 5,086 s each on 32 vCPUs (AMD EPYC, Intel Xeon).", "the strained host, for its stiffness, by r²SCAN in VASP, 6 runs (1 atoms): 391 to 592 s each on 32 vCPUs (AMD EPYC).", "tests of the perfect cell for a distortion and a moment, by r²SCAN in VASP (108 atoms): 4,659 s on 32 vCPUs (AMD EPYC).", "a single point by r²SCAN at the final settings, and on a denser mesh with its density held, in VASP, 9 runs (108 to 109 atoms): 1,331 to 23,760 s each on 32 vCPUs (AMD EPYC, Intel Xeon).", "a search with the learned potential PET-MAD, 6 runs: 26 to 166 s each on 8 vCPUs (AMD EPYC, Intel Xeon).", "a single point by PBEsol at the final settings, in VASP, 6 runs (108 to 109 atoms): 366 to 7,880 s each on 32 vCPUs (AMD EPYC, Intel Xeon).", "a single point by RPBE at the final settings, in VASP, 6 runs (108 to 109 atoms): 449 to 6,249 s each on 32 vCPUs (AMD EPYC, Intel Xeon)."]}